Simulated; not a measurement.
{"material": "amorphous SiO₂/largely crystalline HfO₂ with an oxide layer of 75% Ga and 25% La", "family": "dipole layers between amorphous silica and largely crystalline hafnia", "design": {"dopant": "Ga", "codopant": "La", "share": 25}, "added_cations_1e14_per_cm2": {"Ga": 5.44, "La": 1.81}, "method": "Learned potentials made this structure. NEP89 quenched the two films, and PET-MAD relaxed them, and then, with every mass set to 25 u, melted the middle of the stack at 5000 K, held it at 3200 K for 4.5 ps, cooled it to 1400 K in 9 ps and then to 100 K, and relaxed it. r²SCAN at 500 eV (PAW, Γ point, dipole correction) then relaxed it for up to 12 steps, towards 0.12 eV/Å. Atoms tagged 0 stayed where the potentials put them, and those tagged 2 moved as one body. The undoped stacks' and crystalline oxides' values were calculated beforehand in the DFT code, with the same PAW files. A threshold shift is the vacuum step of a blank, which is the same stack with a layer of HfO₂, less this stack's.", "check_against_measurements": "This method missed its check: for six elements, differences between mean shifts were 0.32 V off, where 0.25 was allowed and predicting no change gives 0.44. That supports a large change's direction, and not its size. The other quantities are unchecked. No measured shift was compared for Ga.", "limits": "There is no silicon channel, gate metal or fixed charge, and the layer was put at the interface by hand. The potentials have no explicit long-range electrostatics. PET-MAD's energies favour large dipoles more than r²SCAN's do, so it probably exaggerates differences between layers. The slab's free faces can set its gap. The melt's height is fixed by an assumed volume for each oxide, which the added thickness mostly repeats.", "note": "This is one small glass. Its step scatters from glass to glass by 0.6 to 1.2 V, depending on the layer, so only the mean of many is a prediction. A state's shares are as the DFT code divides it among the atoms, and another division would give other shares.", "zero_of_the_shifts": "The blank only adds HfO₂ to HfO₂, which should shift nothing, yet its vacuum step lies 0.26 ± 0.05 V from that of the stack with no layer, for an unknown cause. So the zero of these shifts is unsure by about that much, and those from the blank were mostly more negative than the measured ones. This layer's mean shift is negative from the blank and positive from the stack with no layer, so the calculation doesn't show which way it moves a threshold.", "threshold_shift_of_all_cells_V": {"mean": -0.151, "standard_error": 0.07, "cells": 128, "mean_from_the_stack_with_no_layer": 0.114}, "r2SCAN": {"vacuum_step_hafnia_less_silica_eV": -2.145, "slab_gap_eV": 3.964, "highest_filled_state_shares": {"Si": 0.03, "O": 0.95, "Hf": 0.01, "Ga": 0.01, "La": 0.01}, "lowest_empty_state_shares": {"Si": 0.0, "O": 0.4, "Hf": 0.6, "Ga": 0.0, "La": 0.0}, "threshold_shift_V": 0.773, "largest_force_left_eV_per_angstrom": 0.763, "dopants": {"Ga": {"effective_coordination_number": 4.22, "oxygen_bond_angstrom": 1.889, "share_of_its_oxygens_on_Si": 0.43, "share_of_its_oxygens_on_Hf": 0.57}, "La": {"effective_coordination_number": 5.93, "oxygen_bond_angstrom": 2.482, "share_of_its_oxygens_on_Si": 0.5, "share_of_its_oxygens_on_Hf": 0.58}}, "Si_O_Si_bridges": 41, "oxygens_on_one_Si": 14, "O_O_bonds": 0}, "structure_from_the_learned_potentials": {"cell_angstrom": [10.5, 10.5, 29.0], "elements": "Si Si Si O Si O Si O O O O Si Si Si Si O O Si O Si Si O O Si O Si O O Si O O Si O Si O Si Si O Si Si Si O O O O O O O O Si O O O O Si O O O O O O O O O O O O O O O O O O Hf Hf O O O O O O O O O Hf O O O O O O O O Hf O O O Hf O Hf O O Hf O Hf Hf Hf O O O Hf O O Hf Hf O O Hf O O Hf Hf O O O Hf Hf O O Hf Hf O Hf O O O O Hf Hf O O Hf O O O O O O O Ga Ga Ga La O O Ga Ga O La O O O O Ga", "tags": "10111100011101110101110110100110100001000111000001010100100100000101011121111211211122212221211122121122112222222211222211212111121121211212122111111111111111111111", "positions_angstrom": [[1.747, 3.719, 11.79], [4.583, 10.281, 6.29], [4.451, 6.976, 10.781], [9.694, 10.469, 12.465], [9.468, 6.838, 14.442], [8.474, 3.732, 10.178], [7.96, 3.932, 8.676], [3.571, 0.845, 5.532], [2.392, 4.998, 7.794], [1.64, 2.097, 12.028], [5.764, 6.916, 9.804], [9.175, 4.751, 11.233], [2.43, 1.911, 6.049], [2.797, 1.041, 11.57], [4.485, 3.054, 10.647], [2.835, 0.748, 9.97], [4.439, 0.126, 7.893], [8.492, 4.428, 16.187], [9.932, 1.533, 7.548], [6.701, 3.638, 12.539], [9.074, 9.962, 11.006], [4.104, 8.506, 11.299], [4.771, 2.489, 9.071], [3.489, 8.871, 12.761], [2.255, 4.466, 13.152], [3.667, 1.329, 8.695], [3.195, 6.472, 9.866], [2.744, 3.464, 5.621], [8.448, 7.494, 6.847], [10.417, 6.299, 13.25], [2.605, 10.227, 12.482], [3.612, 7.319, 6.577], [0.251, 4.268, 11.388], [7.721, 10.218, 6.108], [0.664, 5.128, 5.928], [2.115, 6.365, 8.626], [6.062, 6.389, 8.316], [7.074, 2.094, 12.709], [2.249, 4.91, 6.169], [8.604, 1.15, 8.402], [9.87, 1.815, 5.945], [3.008, 3.812, 10.695], [9.89, 8.668, 10.489], [9.007, 6.221, 10.519], [9.361, 3.34, 5.607], [0.924, 1.578, 5.48], [7.606, 2.42, 8.217], [9.434, 7.773, 8.125], [8.337, 8.736, 5.806], [9.847, 7.293, 9.626], [4.711, 6.505, 7.455], [4.239, 1.826, 11.761], [7.852, 10.403, 7.721], [7.513, 9.728, 11.458], [9.651, 4.77, 6.351], [9.295, 4.494, 7.923], [0.729, 6.516, 9.392], [6.132, 10.405, 5.763], [3.072, 6.178, 5.521], [5.77, 4.106, 13.796], [4.128, 8.732, 5.991], [7.008, 7.414, 7.541], [8.808, 6.131, 6.016], [6.715, 4.896, 8.305], [2.352, 7.602, 7.587], [10.117, 8.258, 14.964], [8.712, 0.802, 5.365], [4.822, 6.216, 12.137], [2.51, 1.845, 7.676], [9.085, 0.664, 9.887], [5.535, 1.48, 16.108], [9.549, 5.596, 15.648], [8.634, 1.707, 23.562], [3.3, 7.013, 19.521], [8.835, 0.163, 19.283], [2.688, 7.645, 13.449], [4.935, 10.38, 18.112], [8.604, 3.458, 21.607], [8.423, 3.068, 15.363], [9.39, 5.191, 20.018], [0.949, 8.693, 23.635], [4.62, 8.632, 19.974], [9.908, 8.755, 20.023], [1.518, 4.22, 18.964], [4.758, 5.195, 22.091], [8.638, 8.699, 23.571], [8.601, 10.446, 21.615], [3.197, 8.733, 16.365], [5.878, 3.449, 21.795], [3.388, 1.7, 23.573], [8.607, 6.957, 21.606], [4.553, 1.71, 19.94], [0.634, 6.952, 21.806], [3.162, 3.338, 19.404], [6.029, 8.744, 16.298], [10.154, 7.055, 18.036], [3.39, 8.69, 23.562], [7.348, 6.948, 23.188], [1.336, 3.241, 16.486], [10.014, 5.203, 22.093], [7.022, 5.093, 16.306], [4.611, 6.994, 18.006], [7.342, 3.453, 23.188], [3.355, 6.929, 21.613], [8.722, 7.046, 19.467], [3.43, 10.455, 19.496], [10.014, 8.698, 22.104], [3.348, 10.452, 21.617], [3.349, 3.44, 21.608], [3.388, 5.186, 23.568], [10.015, 1.701, 22.1], [0.947, 1.701, 23.63], [0.945, 5.201, 23.625], [7.346, 10.45, 23.196], [4.556, 10.056, 15.747], [4.431, 5.549, 15.98], [0.626, 3.451, 21.809], [2.099, 10.447, 23.205], [6.199, 8.696, 23.619], [0.627, 10.448, 21.822], [8.599, 3.347, 19.499], [5.635, 5.183, 17.754], [6.193, 5.2, 23.617], [2.903, 0.954, 15.745], [8.635, 5.207, 23.558], [0.757, 5.087, 17.251], [5.998, 1.784, 18.153], [7.344, 1.52, 19.734], [6.795, 3.68, 18.603], [2.098, 6.943, 23.198], [5.971, 8.498, 18.217], [2.169, 8.805, 19.31], [4.757, 1.7, 22.097], [2.316, 1.396, 18.649], [6.195, 1.706, 23.62], [9.894, 1.83, 19.922], [7.66, 8.983, 19.09], [4.766, 8.694, 22.095], [1.272, 1.292, 16.762], [5.873, 10.45, 21.811], [7.944, 10.489, 14.537], [2.098, 3.447, 23.196], [5.88, 6.945, 21.797], [4.281, 5.141, 19.835], [1.738, 5.961, 15.578], [4.418, 3.384, 17.752], [4.65, 9.311, 13.857], [10.297, 0.768, 15.406], [5.813, 3.802, 11.144], [7.503, 0.412, 12.815], [0.54, 8.641, 18.467], [1.666, 6.14, 13.701], [4.048, 3.209, 15.18], [7.946, 7.046, 14.052], [7.941, 1.011, 17.483], [9.78, 9.871, 14.245], [8.465, 1.306, 15.751], [2.162, 6.457, 17.991], [5.815, 6.596, 14.104], [6.963, 6.563, 18.658], [8.081, 4.57, 12.459], [0.026, 10.334, 17.946], [9.312, 4.12, 17.62], [3.136, 6.92, 16.39]]}, "structure_after_r2SCAN": {"cell_angstrom": [10.5, 10.5, 29.0], "elements": "Si Si Si O Si O Si O O O O Si Si Si Si O O Si O Si Si O O Si O Si O O Si O O Si O Si O Si Si O Si Si Si O O O O O O O O Si O O O O Si O O O O O O O O O O O O O O O O O O Hf Hf O O O O O O O O O Hf O O O O O O O O Hf O O O Hf O Hf O O Hf O Hf Hf Hf O O O Hf O O Hf Hf O O Hf O O Hf Hf O O O Hf Hf O O Hf Hf O Hf O O O O Hf Hf O O Hf O O O O O O O Ga Ga Ga La O O Ga Ga O La O O O O Ga", "tags": "10111100011101110101110110100110100001000111000001010100100100000101011121111211211122212221211122121122112222222211222211212111121121211212122111111111111111111111", "positions_angstrom": [[1.807, 3.851, 11.718], [4.583, 10.281, 6.29], [4.438, 7.071, 10.765], [10.203, 10.598, 12.194], [10.182, 7.368, 13.975], [8.529, 3.74, 10.164], [7.96, 3.932, 8.676], [3.571, 0.845, 5.532], [2.392, 4.998, 7.794], [1.688, 2.245, 12.016], [5.773, 6.85, 9.84], [9.229, 4.819, 11.141], [2.43, 1.911, 6.049], [2.86, 1.207, 11.582], [4.493, 3.186, 10.558], [2.873, 0.795, 10.01], [4.439, 0.126, 7.893], [9.088, 4.986, 15.688], [9.932, 1.533, 7.548], [6.766, 3.684, 12.351], [9.256, 10.052, 11.009], [4.373, 8.68, 11.234], [4.771, 2.489, 9.071], [4.053, 9.303, 12.701], [2.458, 4.612, 13.005], [3.667, 1.329, 8.695], [3.165, 6.623, 9.874], [2.744, 3.464, 5.621], [8.448, 7.494, 6.847], [11.313, 7.009, 12.858], [2.874, 10.41, 12.542], [3.612, 7.319, 6.577], [0.29, 4.405, 11.409], [7.721, 10.218, 6.108], [0.664, 5.128, 5.928], [2.115, 6.365, 8.626], [6.062, 6.389, 8.316], [7.125, 2.146, 12.462], [2.249, 4.91, 6.169], [8.604, 1.15, 8.402], [9.87, 1.815, 5.945], [3.001, 3.919, 10.547], [9.978, 8.726, 10.411], [9.005, 6.29, 10.487], [9.361, 3.34, 5.607], [0.924, 1.578, 5.48], [7.606, 2.42, 8.217], [9.434, 7.773, 8.125], [8.337, 8.736, 5.806], [9.888, 7.346, 9.609], [4.711, 6.505, 7.455], [4.275, 2.039, 11.74], [7.852, 10.403, 7.721], [7.739, 9.734, 11.563], [9.651, 4.77, 6.351], [9.295, 4.494, 7.923], [0.72, 6.475, 9.369], [6.132, 10.405, 5.763], [3.072, 6.178, 5.521], [5.947, 4.295, 13.598], [4.128, 8.732, 5.991], [7.008, 7.414, 7.541], [8.808, 6.131, 6.016], [6.715, 4.896, 8.305], [2.352, 7.602, 7.587], [10.61, 8.757, 14.73], [8.712, 0.802, 5.365], [4.528, 6.295, 12.174], [2.51, 1.845, 7.676], [9.091, 0.719, 9.873], [6.107, 2.074, 15.747], [10.226, 6.062, 15.104], [9.169, 2.302, 23.042], [3.713, 7.572, 18.992], [9.386, 0.712, 18.791], [3.556, 8.101, 13.726], [5.429, 10.984, 17.665], [9.139, 4.052, 21.087], [8.927, 3.634, 14.863], [9.916, 5.775, 19.505], [1.484, 9.288, 23.115], [5.093, 9.188, 19.472], [10.439, 9.284, 19.485], [2.282, 5.267, 18.518], [5.293, 5.79, 21.572], [9.172, 9.294, 23.051], [9.136, 11.041, 21.095], [3.7, 9.501, 15.97], [6.413, 4.043, 21.275], [3.923, 2.294, 23.054], [9.142, 7.552, 21.086], [5.088, 2.33, 19.444], [1.169, 7.546, 21.286], [3.716, 3.97, 18.923], [6.494, 9.356, 15.882], [10.502, 7.573, 17.482], [3.925, 9.285, 23.042], [7.883, 7.543, 22.668], [1.766, 3.795, 16.221], [10.549, 5.798, 21.573], [7.649, 5.737, 15.786], [5.022, 7.56, 17.52], [7.878, 4.048, 22.668], [3.89, 7.524, 21.094], [9.189, 7.632, 18.964], [3.886, 11.051, 19.011], [10.549, 9.293, 21.585], [3.884, 11.047, 21.097], [3.884, 4.034, 21.088], [3.923, 5.781, 23.048], [10.55, 2.296, 21.58], [1.482, 2.296, 23.11], [1.48, 5.796, 23.106], [7.88, 11.045, 22.676], [5.115, 10.791, 15.45], [5.079, 6.271, 15.468], [1.161, 4.045, 21.289], [2.634, 11.041, 22.685], [6.734, 9.291, 23.099], [1.162, 11.043, 21.302], [9.115, 3.907, 18.983], [6.172, 5.804, 17.221], [6.728, 5.794, 23.097], [3.366, 1.628, 15.402], [9.17, 5.802, 23.039], [1.249, 5.807, 16.828], [6.537, 2.401, 17.731], [7.886, 2.121, 19.297], [7.325, 4.288, 18.073], [2.632, 7.537, 22.679], [6.435, 9.063, 17.785], [2.644, 9.45, 18.988], [5.292, 2.295, 21.578], [2.793, 2.071, 18.262], [6.73, 2.3, 23.101], [10.444, 2.412, 19.397], [8.141, 9.59, 18.619], [5.301, 9.289, 21.575], [1.676, 1.845, 16.373], [6.408, 11.044, 21.291], [8.334, 10.909, 14.309], [2.633, 4.042, 22.676], [6.415, 7.54, 21.277], [4.884, 5.755, 19.365], [2.494, 6.255, 15.218], [4.902, 4.045, 17.279], [5.363, 10.123, 13.393], [10.726, 1.339, 14.985], [5.835, 3.963, 10.999], [7.224, 0.404, 12.811], [1.139, 9.07, 17.9], [2.474, 6.502, 13.315], [4.067, 3.903, 14.885], [8.684, 7.417, 13.426], [8.528, 1.683, 17.07], [10.167, 10.342, 13.977], [8.891, 1.884, 15.274], [2.423, 7.555, 17.374], [6.589, 6.676, 13.609], [7.413, 7.177, 18.164], [8.099, 4.71, 12.349], [0.586, 10.82, 17.483], [9.85, 4.712, 17.137], [3.706, 7.681, 15.733]]}, "run_times": ["melt and quench of 2 cells with the learned potential PET-MAD, 64 runs (164 atoms): 2,254 to 5,695 s each on 4 vCPUs (AMD EPYC, Intel Xeon).", "r²SCAN relaxation, 128 runs (164 atoms): 129 to 1,368 s each on 16 vCPUs (AMD EPYC, Intel Xeon).", "HSE06 single point, 4 runs (164 atoms): 398 to 776 s each on 16 vCPUs (AMD EPYC)."]}